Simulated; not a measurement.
{"formula": "C7H10AgN3O3", "space_group": "P-1", "property": "electric field gradients and quadrupole couplings", "method": {"name": "r²SCAN+rVV10", "program": "dft", "known_error": "In our tests on 74 crystals, 83 quadrupole couplings of various elements lay typically 10% from the measured ones, and within 25% four times in five, though small ones can be far off."}, "notes": ["The gradients are for atoms at rest. Vzz is the tensor's principal value of largest size. A coupling is the size of eQVzz/h, for the isotope's tabulated quadrupole moment Q (Stone, IAEA, INDC(NDS)-0833, 2021). A site's number counts its element's sites in the structure's order.", "Our tests had no ²H, and no ¹⁴N in a molecule. Where water or a CH₃, NH₃ or NH₄ group turns, a measured coupling is an average, and can be far smaller.", "The remaining notes are on the crystal's structure and ground state.", "r²SCAN+rVV10 puts Cu's and Ag's filled d levels too high, so such a compound's gap is typically 0.6 to 1.1 eV too narrow, and can close."], "caution": "Some of these results are doubtful; see the notes after them.", "values": {"sites": {"Ag": {"Vzz_1e21_V_per_m2": -20.4, "asymmetry": 0.12}, "C1": {"Vzz_1e21_V_per_m2": 4.0, "asymmetry": 0.03}, "C2": {"Vzz_1e21_V_per_m2": 2.89, "asymmetry": 0.76}, "C3": {"Vzz_1e21_V_per_m2": 2.81, "asymmetry": 0.16}, "C4": {"Vzz_1e21_V_per_m2": 2.87, "asymmetry": 0.08}, "C5": {"Vzz_1e21_V_per_m2": 3.22, "asymmetry": 0.92}, "C6": {"Vzz_1e21_V_per_m2": -0.86, "asymmetry": 0.62}, "C7": {"Vzz_1e21_V_per_m2": 2.53, "asymmetry": 0.44}, "O1": {"Vzz_1e21_V_per_m2": 21.6, "asymmetry": 0.81, "isotope": "17O", "quadrupole_coupling_size_MHz": 13.4, "highest_NQR_line_MHz": 3.65}, "O2": {"Vzz_1e21_V_per_m2": 21.3, "asymmetry": 0.85, "isotope": "17O", "quadrupole_coupling_size_MHz": 13.2, "highest_NQR_line_MHz": 3.57}, "O3": {"Vzz_1e21_V_per_m2": 21.7, "asymmetry": 0.87, "isotope": "17O", "quadrupole_coupling_size_MHz": 13.4, "highest_NQR_line_MHz": 3.63}, "N1": {"Vzz_1e21_V_per_m2": -6.14, "asymmetry": 0.13, "Vzz_axis": "at 58° to its shortest bond (to C)", "isotope": "14N", "quadrupole_coupling_size_MHz": 3.04, "highest_NQR_line_MHz": 2.37}, "N2": {"Vzz_1e21_V_per_m2": -5.76, "asymmetry": 0.47, "Vzz_axis": "at 64° to the line to its nearest atom, an H", "isotope": "14N", "quadrupole_coupling_size_MHz": 2.85, "highest_NQR_line_MHz": 2.47}, "N3": {"Vzz_1e21_V_per_m2": -0.46, "asymmetry": 0.04, "Vzz_axis": "at 85° to its shortest bond (to O)", "isotope": "14N", "quadrupole_coupling_size_MHz": 0.229, "highest_NQR_line_MHz": 0.174}, "H1": {"Vzz_1e21_V_per_m2": 2.83, "asymmetry": 0.03, "isotope": "2H", "quadrupole_coupling_size_MHz": 0.196, "highest_NQR_line_MHz": 0.149}, "H2": {"Vzz_1e21_V_per_m2": 3.24, "asymmetry": 0.1, "isotope": "2H", "quadrupole_coupling_size_MHz": 0.224, "highest_NQR_line_MHz": 0.174}, "H3": {"Vzz_1e21_V_per_m2": 2.62, "asymmetry": 0.02, "isotope": "2H", "quadrupole_coupling_size_MHz": 0.181, "highest_NQR_line_MHz": 0.137}, "H4": {"Vzz_1e21_V_per_m2": 2.85, "asymmetry": 0.06, "isotope": "2H", "quadrupole_coupling_size_MHz": 0.197, "highest_NQR_line_MHz": 0.151}, "H5": {"Vzz_1e21_V_per_m2": 3.24, "asymmetry": 0.09, "isotope": "2H", "quadrupole_coupling_size_MHz": 0.224, "highest_NQR_line_MHz": 0.173}, "H6": {"Vzz_1e21_V_per_m2": 2.89, "asymmetry": 0.06, "isotope": "2H", "quadrupole_coupling_size_MHz": 0.199, "highest_NQR_line_MHz": 0.153}, "H7": {"Vzz_1e21_V_per_m2": 2.79, "asymmetry": 0.03, "isotope": "2H", "quadrupole_coupling_size_MHz": 0.193, "highest_NQR_line_MHz": 0.146}, "H8": {"Vzz_1e21_V_per_m2": 2.67, "asymmetry": 0.05, "isotope": "2H", "quadrupole_coupling_size_MHz": 0.184, "highest_NQR_line_MHz": 0.141}, "H9": {"Vzz_1e21_V_per_m2": 2.6, "asymmetry": 0.08, "isotope": "2H", "quadrupole_coupling_size_MHz": 0.18, "highest_NQR_line_MHz": 0.139}, "H10": {"Vzz_1e21_V_per_m2": 2.68, "asymmetry": 0.05, "isotope": "2H", "quadrupole_coupling_size_MHz": 0.185, "highest_NQR_line_MHz": 0.141}}}, "structure": {"cell": {"a": 7.521, "b": 7.652, "c": 8.076, "alpha": 95.46, "beta": 110.54, "gamma": 98.13}, "sites": [["Ag", "2i", 0.1506, 0.3985, 0.079], ["C", "2i", 0.0652, 0.8472, 0.6652], ["C", "2i", 0.0744, 0.9365, 0.2108], ["C", "2i", 0.0968, 0.0956, 0.3219], ["C", "2i", 0.2457, 0.9527, 0.7607], ["C", "2i", 0.2582, 0.1105, 0.8664], ["C", "2i", 0.2461, 0.8705, 0.1943], ["C", "2i", 0.3312, 0.7564, 0.3368], ["O", "2i", 0.2146, 0.4355, 0.6536], ["O", "2i", 0.3375, 0.5951, 0.9192], ["O", "2i", 0.4834, 0.6268, 0.7312], ["N", "2i", 0.1015, 0.1635, 0.8827], ["N", "2i", 0.196, 0.5888, 0.3152], ["N", "2i", 0.3454, 0.552, 0.769], ["H", "2i", 0.0498, 0.7214, 0.5832], ["H", "2i", 0.0653, 0.613, 0.3138], ["H", "2i", 0.2065, 0.7929, 0.0614], ["H", "2i", 0.2402, 0.1738, 0.3958], ["H", "2i", 0.2494, 0.527, 0.4241], ["H", "2i", 0.3754, 0.9098, 0.7573], ["H", "2i", 0.3569, 0.9859, 0.209], ["H", "2i", 0.3703, 0.8337, 0.4702], ["H", "2i", 0.3959, 0.1977, 0.9436], ["H", "2i", 0.4633, 0.7215, 0.3264]], "relaxed_in": "r²SCAN+rVV10", "starting_structure": "a measured one from the Crystallography Open Database"}, "ground_state": {"method": "r²SCAN+rVV10", "program": "dft", "energy_above_hull_meV_per_atom": 353, "magnetic_order": "none"}, "notes_on_the_results": {"notes": ["By Löwdin's projections, N1's p orbital along the axis of Vzz holds 1.54 electrons, and the two across it 1.20 each on average; N2's p orbital along the axis of Vzz holds 1.66 electrons, and the two across it 1.28 each on average; N3's p orbital along the axis of Vzz holds 1.16 electrons, and the two across it 0.98 each on average. These counts move charge from anions to cations, so they compare only between sites with like neighbours, and to about 0.03 electron. In our tests such counts followed large changes of a gradient, but not always those of about 10%.", "Where the asymmetry is near 1, Vzz's sign and axis say little.", "The remaining notes are on the crystal's structure and ground state.", "Its volume ends 6% smaller than in the measured structure from which it began. The calculation leaves out thermal and zero-point expansion."]}, "run_times": {"this_property": ["r²SCAN+rVV10 single point with electric field gradients (48 atoms, 100 k-points): 23 s on 16 vCPUs (AMD EPYC).", "r²SCAN+rVV10 single point (48 atoms, 100 k-points): 37 s on 16 vCPUs (AMD EPYC).", "Together these used 16 vCPU-minutes."]}}